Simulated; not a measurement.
{"fragment": "CH2C", "formula": "C2H2", "face": "Ru(10-15)", "about": "Part of a network of reactions for the thermal atomic layer deposition of Ru on itself. The slab was cut from the crystal at rev-vdW-DF2's lattice (a = 2.711, c = 4.276 Å), and is 7.2 Å thick, with its lowest 50% of atoms held. It has narrow (0001) terraces, between steps of both close-packed sorts. In rev-vdW-DF2's tests of this slab with Cl, CO and an adatom, a finer k-mesh than the energies' moved an energy of adsorption by up to 0.01 eV (0.6%), a wider cell (where the site was the same) by 0.01 eV (0.6%), and more held layers by 0.13 eV (7.0%), where the percentages are of those energies' mean size.", "method": "Plane-wave PAW DFT. rev-vdW-DF2 made the structures and vibrations, from starts that learned potentials proposed, and r²SCAN+rVV10, optB88-vdW and RPBE are single points on those structures. optB88-vdW is close kin to rev-vdW-DF2, so their agreement shows little, and RPBE has no dispersion, so it binds large fragments too weakly. A star marks what is adsorbed. Each fragment is alone in its cell on a clean face, where a film that grows is crowded and rough. Energies are electronic, with no zero-point energy unless they say so. The slab is Ru80, with its lowest 40 atoms held, in a cell of 1.35 nm² by 22.5 Å, with a dipole correction. Its k-mesh is 2×2 shifted for structures and 3×3 for energies, which are extrapolated from a Gaussian smearing of 0.2 eV. Each energy had a search for lower electronic states. rev-vdW-DF2's also tested for a magnet, and the other methods have spin only where it found one. Free molecules and solids were relaxed in rev-vdW-DF2 too, in cells and meshes of their own, and each method has one cutoff for them and the slab. Atoms count as bonded within 1.22 times the sum of their covalent radii plus 0.1 Å, and hollows of different stacking aren't told apart. Wavenumbers are with the slab held still, so by the reduced mass the stretch of a bond to one of its atoms is too low, by up to about half where that atom is much the lighter.", "search": "The learned potential PET-MAD relaxed 40 starts, which were made by docking it at random sites. It then tried 16 changes to the lowest. Another learned potential relaxed 96 more starts. DFT relaxed 5 of the proposed structures.", "known_errors": ["Against 9 binding energies of H, O and small molecules on Ru, Rh and Ir, derived from measurements, the mean absolute error was 0.33 eV (29% of the mean size) in rev-vdW-DF2, 0.49 (43%) in r²SCAN+rVV10, 0.33 (29%) in optB88-vdW and 0.29 (25%) in RPBE. In rev-vdW-DF2, all of them were too strong. RPBE's error is mostly that of NH₃ and two alkanes, which it binds too weakly or not at all. In rev-vdW-DF2, 7 differences between them of over 0.2 eV (0.61 on average) were 25% off, and 100% had the right sign. So rev-vdW-DF2 missed our pass mark (0.2 eV and 25%, with differences under 50% off and 85% right in sign). Trends between faces are barely tested. No measured case had a halogen, a precursor or a large ligand, or was on Mo or a compound.", "A random 75 early fragments were searched again, about three times as hard and from another seed. In rev-vdW-DF2 that found a state over 0.1 eV lower (3% of a mean formation energy) in 6 of them, by at most 0.8 eV. The larger ones among them had had about 50 to 65 starts on PET-MAD, where later ones have 112."], "formation_energy_eV": {"reaction": "2 CH4(g) → CH2C* + 3 H2(g)", "rev-vdW-DF2": 1.14, "r²SCAN+rVV10": 1.25, "optB88-vdW": 1.27, "RPBE": 2.02, "range": "0.88 eV, 62% of their mean size (0.13 eV without RPBE)", "signs": "agree"}, "in_rev-vdW-DF2": {"bonded": "C to 3 Ru; C to 2 Ru", "bonds_to_the_slab_Å": {"C1–Ru(s)": [2.03, 2.04, 2.05], "C2–Ru(s)": [2.21, 2.42]}, "own_bonds_Å": {"C1–C2": 1.46, "C2–H3": 1.1, "C2–H4": 1.15}, "bader_charge_e": -0.68, "bader_charges_e": {"C1": -0.49, "C2": -0.24, "H3": 0.07, "H4": -0.01}, "work_function_eV": {"clean": 4.87, "with_it": 4.74}, "d_band_centre_of_the_bonded_atoms_when_clean_eV": -1.45, "largest_move_of_a_slab_atom_Å": 0.13, "wavenumbers_cm-1": "202 329 355 402 448 472 904 927 1082 1344 2385 2937", "poses_and_their_eV_above_it_on_the_structures_mesh": [["C to 3 Ru; C to 2 Ru", 0.0], ["C to 4 Ru; C to 1 Ru", 0.21], ["C to 3 Ru; C to 1 Ru", 0.25], ["C to 4 Ru; C to 1 Ru", 0.28], ["C to 3 Ru; C to 1 Ru", 0.3]], "structure_Å": "C1 0.00 0.00 -0.05; C2 1.01 0.25 0.97; H3 0.73 0.87 1.84; H4 1.43 -0.73 1.43; Ru(s) 0.15 1.44 -1.50; Ru(s) 0.46 -1.37 -1.49; Ru(s) -1.94 -0.21 -0.63; Ru(s) 2.41 1.57 -0.10; Ru(s) 2.74 -1.06 -0.09"}, "run_times": ["a search for a fragment's poses with the learned potential PET-MAD (84 atoms): 197 s on 16 vCPUs (AMD EPYC).", "relaxations with a learned potential, and not DFT (84 atoms): 11 s on one shared H100.", "rev-vdW-DF2 relaxation of a slab, 6 runs (80 to 84 atoms): 45 to 147 s each on 16 vCPUs (AMD EPYC, Intel Xeon).", "rev-vdW-DF2 single point on a slab, with a search for lower electronic states, 3 runs (80 to 84 atoms): 29 to 469 s each on 16 vCPUs (AMD EPYC, Intel Xeon).", "r²SCAN+rVV10 single point on a slab, with a search for lower electronic states, 2 runs (80 to 84 atoms): 156 to 609 s each on 16 vCPUs (AMD EPYC, Intel Xeon).", "optB88-vdW single point on a slab, with a search for lower electronic states, 2 runs (80 to 84 atoms): 54 to 258 s each on 16 vCPUs (AMD EPYC, Intel Xeon).", "RPBE single point on a slab, with a search for lower electronic states, 2 runs (80 to 84 atoms): 37 to 49 s each on 16 vCPUs (AMD EPYC).", "rev-vdW-DF2 force constants of an adsorbate by finite differences in the DFT code (84 atoms): 993 s on 16 vCPUs (Intel Xeon)."]}